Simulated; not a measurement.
{"formula": "PaPuN2Se", "space_group": "I4mm", "property": "effective masses", "method": {"name": "r²SCAN without spin–orbit coupling or phonons, as the bare bands' conductivity masses, averaged over each edge's carriers at 300 K", "program": "The DFT code and BoltzTraP2 26.3.1"}, "notes": ["A carrier's mass is the harmonic mean over directions.", "The distance to the next band is the least at one k-point, among the states within 0.1 eV of the edge.", "The masses are averaged over magnetic domains.", "A density-of-states mass is that of one band with both spins which would hold as many carriers.", "The moments are held in their order, which a real crystal may have lost at 300 K. Another order, even of nearly the same energy, can halve or double a heavy mass.", "In reality an actinide's 5f bands are much changed by spin–orbit coupling and by correlation, which are left out, so the figures for any edge that is made of them are only a rough guide.", "Coordinates of k are in the reciprocal axes of the conventional cell.", "The remaining notes are on the crystal's structure and ground state.", "Few compounds of Pa have been made, so a missing competing phase is likelier than usual.", "A partly filled 5f shell has several states in r²SCAN, and a calculation can end in one that is up to 0.1 eV per atom above the lowest, with another gap and another ranking of the magnetic orders.", "r²SCAN puts the filled 5f levels of plutonium too high and the empty ones too low, so the real gap may be much wider than r²SCAN's.", "The ground state's two gaps alone don't show whether spin–orbit coupling has inverted the bands.", "With spin–orbit coupling a gap in r²SCAN is usually too narrow, unless the bands are inverted, so it needn't be nearer the real one than the gap without.", "r²SCAN can choose the wrong magnetic order, or give one to a crystal that really has none."], "caution": "Some of these results are doubtful; see the notes after them.", "values": {"electron_mass_mₑ": 1.7, "electron_masses_by_direction_mₑ": {"in the ab plane": 1.2, "along c": 6.1}, "electron_density_of_states_mass_mₑ": 1.3, "effective_density_of_conduction_states_at_300_K_per_cm3": 3.6e+19, "conduction_bottom_at": "zone-boundary point k = (0, 0, 1)", "distance_to_the_next_conduction_band_of_its_spin_eV": 0.18, "distance_to_the_conduction_bottom_of_the_other_spin_eV": 0.26, "hole_mass_mₑ": 20, "hole_masses_by_direction_mₑ": {"in the ab plane": 18, "along c": 28}, "hole_density_of_states_mass_mₑ": 21, "effective_density_of_valence_states_at_300_K_per_cm3": 2.5e+21, "valence_top_at": "near k = (0.33, 0.31, 0.7)", "distance_to_the_next_valence_band_of_its_spin_eV": 0.07, "distance_to_the_valence_top_of_the_other_spin_eV": 1.44}, "structure": {"cell": {"a": 3.892, "c": 12.227}, "sites": [["Pa", "2a", 0, 0, 0], ["Pu", "2a", 0, 0, 0.3101], ["N", "4b", 0, 0.5, 0.4168], ["Se", "2a", 0, 0, 0.6566]], "relaxed_in": "r²SCAN", "starting_structure": "a calculated one from the Alexandria database"}, "ground_state": {"method": "r²SCAN", "program": "dft", "energy_above_hull_meV_per_atom": 0, "magnetic_order": "ferromagnetic", "kind_of_order_is_decided_in_this_method": false}, "notes_on_the_results": {"notes": ["Spin–orbit coupling, which is left out, takes much of r²SCAN's gap, so the real masses may be far from these, and even several times lighter.", "HSE06 puts the valence top at Γ, so the holes' masses may differ from these.", "The gap of these bands, 0.29 eV, is well under HSE06's, 1.56, so their edges may be other states than the real ones, or have other shapes.", "The remaining notes are on the crystal's structure and ground state.", "The ground state's moments on plutonium are the spins alone, without the orbital moments that spin–orbit coupling brings. The real moments on plutonium, and their order, may be quite different, or they may vanish.", "The magnetic order is undecided, since an order that lay near or below parallel spins in rougher runs has no final run on this structure.", "A distortion to a lower symmetry strains the crystal by up to 2.0% and shifts atoms by up to 0.08 Å, which is averaged out in the structure that is given."], "on_the_method": {"known_error": "We have no test on magnets or on bands as narrow as its holes', whose masses depend strongly on the functional, and whose real carriers often hop as small polarons."}}, "run_times": {"this_property": ["r²SCAN single point with band energies, 5 runs (5 atoms, 400 k-points, spin-polarised): from 61 s (bands at 177 k-points) to 84 s (bands at 320 k-points) on 16 vCPUs (Intel Xeon), summing to 6.2 min.", "r²SCAN single point with band energies (5 atoms, 400 k-points, bands at 1 k-point, spin-polarised): 2.6 min on 4 vCPUs (Intel Xeon).", "BoltzTraP2, band interpolation and Boltzmann transport (5 atoms, 7 bands, 601 irreducible k-points): 16 s on 4 vCPUs (AMD EPYC).", "Together these used 1.8 vCPU-hours."]}}